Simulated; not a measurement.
{"film": "amorphous In–Ga–Zn oxide (In:Ga:Zn = 2:1:1)", "defect": "one added H", "method": "Plane-wave PAW DFT in VASP 6.6.1, with the potentials In_d, Ga_d_GW, Zn, O and H, at 450 eV, in a periodic amorphous cell of about 72 metal atoms, made self-consistent at the one k-point (¼, ¼, ¼). Each run begins with a rough one in PBEsol, which in a charged cell gives a BRMIX warning, as it starts from neutral atoms. Every run is a single point at a structure that r²SCAN relaxed in our DFT code, in a cell that a learned potential had quenched. A defect's structure is a minimum from a search about one site. It needn't be the lowest there, nor its charge the stable one. The cell has one defect for about 100 O, and a uniform background cancels any charge. Its O are matched to the perfect film's by the least movement, which also names any vacant site, and a distance from the defect is from the nearest of that site and its H. r²SCAN and LAK are meta-GGAs, and HSE06 is a screened hybrid. A shift is a core electron's binding energy, as XPS sees it, less its element's mean in the perfect cell. An initial-state shift has no hole, and is that of the depth of r²SCAN's 1s level, for the metals too. A shift with the hole comes from the cost in total energy of taking an electron from one atom's O 1s, In 3d, Ga 2p or Zn 2p shell and out of the cell, while the valence electrons relax, without spin, and the atoms and the other core electrons are held. That cost less the 1s level's depth is set against its mean over eight O, or two atoms of that metal, drawn at random from the perfect cell, and the difference is added to the initial-state shift. A defect's cell is aligned with the perfect one on the levels of the half of the atoms that lie furthest from the defect. The atoms described are any hydroxyl's O, the nearest metal to any H on metal and, where electrons are trapped, the nearby metal or pair of metals whose spheres gain most s electrons in r²SCAN. Beside an H, those must also match the metals that hold the electrons in our DFT code. If that leaves no O or no metal, the most changed one is added, which is that within 4 Å whose 1s level the defect moves most, up or down. In, Ga and Zn count as bonded to O within 2.65, 2.35 and 2.5 Å, and to H within 2.45, 2.2 and 2.25, and H to O within 1.3.", "film's_making": "The film is modelled by 8 cubic, periodic and stoichiometric cells of 171 atoms, with no surface and no hydrogen of their own. A learned potential cooled each from a melt, at 10 K/ps from 1,900 to 700 K, at no pressure. r²SCAN relaxed the cells to zero pressure, though a cube keeps a shear stress of about 1 GPa, and aged them: it put a vacancy (neutral, and +2) or a proton at each O, or a hydride beside each metal atom, relaxed, undid that and relaxed again, and kept any form that was over 0.04 eV lower with no O–O or metal–metal bond. A wider search can still find lower ones. A sputtered or ALD film isn't made so, and its structure may differ.", "known_errors": "An initial-state shift can have the wrong sign beside a defect: in our first 450 or so defects, r²SCAN's hole added 0.4 to 1.0 eV at a hydroxyl, and took 0.3 to 1.0 eV from a metal with trapped electrons, 0.2 ± 0.1 from a hydride's metal and 0.1 ± 0.2 from an O beside a vacancy. Beside a charged defect that was alone, with no free carriers, the shifts would be roughly 0.2 eV higher for each positive charge and lower for each negative one, which can be 100% of them, and that isn't added. The few drawn atoms leave the zero of the shifts with a hole unsure by about 0.04 eV, or 8% of a shift of 0.5 eV. In five defects' cells, a cutoff of 600 eV or four k-points moved r²SCAN's shifts by at most 0.01 eV, or 2% of their mean size. Between gases, such shifts were within about 5% of those of PySCF with all electrons, though each metal had only two or three gases. No larger cell was tried, and no second code has repeated a film.", "lab_check": "Against hydroxyls' measured O 1s shifts in eight crystalline hydroxides and oxyhydroxides, r²SCAN's were 14% (0.16 eV) off on average, mostly too small, which passes our bar of 25%. LAK's and HSE06's were 12% off. In amorphous InGaZnO₄, ZnGa₂O₄ and ZnAl₂O₄, seven separations of O 1s from a metal's line, less the same in that metal's own oxide, were 92% (0.23 eV) off in r²SCAN, which misses that bar, though the sources themselves scatter by 0.1 to 0.3 eV. The shifts of metal–metal bonds in GaSe and InSe had the right sign and were 33% too small, but are too few for a test. No shift at a vacancy or a hydride was checked.", "series": "XPS shifts: added H atoms in amorphous In–Ga–Zn oxide (In:Ga:Zn = 2:1:1)", "cell": {"name": "cell 1, site 106", "atoms_with_no_defect": "In36 Ga18 Zn18 O99", "side_Å": 13.07, "film's_density_g/cm³": 6.1}, "charge": "−1", "hydrogen_is": "H on metal", "atoms_within_4_Å_of_the_defect_or_described_below,_by_their_numbers_in_this_cell,_xyz_in_Å": "H 171: 0.00 0.00 0.00; In 7: 1.74 -0.02 0.16; In 30: -1.12 1.72 -0.58; Zn 56: -2.01 -1.26 -0.62; O 112: -1.48 -1.78 1.17; O 104: -1.83 0.27 -1.88; O 102: -2.22 1.08 1.09; O 106: 0.18 0.30 2.94; O 73: 0.59 2.12 -1.99; O 77: 2.49 -0.09 -1.74; O 158: 2.26 1.91 0.76; O 83: -0.16 3.07 0.70; O 93: 2.42 -1.26 1.62; In 5: -1.82 -0.33 2.67; In 29: 0.64 2.27 2.45; Ga 52: 1.38 0.66 -3.05; O 169: -1.23 -2.52 -1.98; O 130: 1.66 -3.01 -0.98; In 35: -1.05 -1.07 -3.49; O 139: 1.06 -1.24 -3.65", "about_this_form": ["This form came from a search for H on metal, which usually isn't the lowest at this charge: in r²SCAN a hydroxyl beside a metal–metal bond is often lower.", "The film doesn't go back once this defect is undone, so its changes include a lasting rearrangement."], "atoms": [{"line": "O 1s of atom 104", "is": "the most changed O within 4 Å", "neighbours_(and_how_many_O_each_metal_has)": "Zn at 1.99 Å (4 O), In at 2.07 Å (5 O), In at 2.24 Å (6 O)", "from_the_defect_Å": 2.63, "in_the_perfect_film": "Zn at 2.00 Å (4 O), In at 2.10 Å (5 O), In at 2.11 Å (5 O)", "moved_from_there_Å": 1.75, "initial-state_shift_in_r²SCAN_eV": -0.71, "of_which_the_change_from_the_perfect_film_eV": -0.74, "shift_with_the_hole_eV": {"r²SCAN": -0.93, "LAK": -0.95, "HSE06": -0.97}}, {"line": "In 3d of atom 7", "is": "the nearest metal to an H on metal", "neighbours": "O at 2.03, 2.04 and 2.09 Å; H at 1.75 Å; nearest metal Zn at 3.21 Å", "from_the_defect_Å": 1.75, "in_the_perfect_film": "O at 2.03, 2.10, 2.11, 2.15 and 2.38 Å; nearest metal Ga at 3.15 Å", "moved_from_there_Å": 0.44, "initial-state_shift_in_r²SCAN_eV": 0.26, "of_which_the_change_from_the_perfect_film_eV": 0.04, "shift_with_the_hole_eV": {"r²SCAN": 0.14, "LAK": 0.12, "HSE06": 0.15}}], "other_atoms_within_4_Å": {"columns": "the atom (and its neighbours), its distance from the defect in Å, its initial-state shift in r²SCAN, and the change in that from the perfect film, in eV", "rows": ["In 30 (5 O and 1 H, was 5 O) 2.13 -0.19 -0.19", "Zn 56 (4 O) 2.45 -0.53 -0.04", "O 112 (InGaZn) 2.59 -0.17 0.07", "O 102 (In3) 2.70 -0.46 -0.10", "O 106 (In3, was In4) 2.96 0.16 -0.28", "O 73 (In3Ga) 2.96 0.31 0.22", "O 77 (InGaZn2) 3.04 0.08 0.03", "O 158 (In3Ga) 3.06 0.19 -0.04", "O 83 (In3Zn, was In2Zn) 3.15 -0.04 0.24", "O 93 (In3Ga) 3.17 0.24 0.15", "In 5 (5 O, was 6 O) 3.25 -0.01 -0.19", "In 29 (5 O) 3.40 0.06 0.20", "Ga 52 (5 O) 3.41 -0.01 0.05", "O 169 (InGaZn) 3.43 -0.42 -0.23", "O 130 (InGaZn) 3.57 0.13 0.09", "In 35 (6 O, was 5 O) 3.80 -0.50 -0.19", "O 139 (In2GaZn) 4.00 -0.11 0.16"]}, "initial-state_shifts_in_r²SCAN_of_the_cell's_99_O": {"mean_change_from_the_perfect_film_of_the_12_within_4_Å_eV": -0.04, "greatest_eV": {"here": 0.82, "at_the_same_sites_in_the_perfect_film": 1.03}, "number_over_+0.8_eV": {"here": 1, "at_the_same_sites_in_the_perfect_film": 1}}, "rough_addition_to_the_shifts_beside_the_defect_if_it_were_alone,_with_no_background_or_free_carriers,_as_a_point_charge_in_the_film's_calculated_static_permittivity_eV": -0.18, "mean_seconds_for_one_hole_on_16_vCPUs,_with_the_last_two_starting_from_r²SCAN's_orbitals": {"the start in PBEsol": 255, "r²SCAN": 450, "LAK": 558, "HSE06": 2758}, "run_times": ["r²SCAN ground state, with core levels and field gradients, in VASP, 2 runs (171 to 172 atoms): 657 to 674 s each on 16 vCPUs (AMD EPYC, Intel Xeon).", "single points with a core hole in r²SCAN, then LAK, then HSE06, in VASP, 2 runs (172 atoms): 2,970 to 5,074 s each on 16 vCPUs (Intel Xeon).", "LAK ground state, with core levels and field gradients, in VASP (172 atoms): 893 s on 16 vCPUs (AMD EPYC).", "HSE06 ground state, with core levels and field gradients, in VASP (172 atoms): 3,201 s on 16 vCPUs (Intel Xeon)."]}